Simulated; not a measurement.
{"formula": "As2Te5", "space_group": "C2/m", "property": "Bader charges", "method": {"name": "r²SCAN+rVV10, with Bader's analysis of the density", "program": "our DFT code", "known_error": "In our tests on over 100 crystals, our DFT code's and VASP's mean charges of an element differed by 0.01 e in the median, and by about 0.3 e at most, in perchlorates, where our DFT code's match a calculation with all the electrons."}, "notes": ["Sites are numbered by element in the order of the structure's list, and are given only where an element's atoms differ by 0.05 e or more.", "A Bader charge is not an oxidation state: in a salt it's usually smaller, and in an alloy it also counts how the atoms share the space.", "Our own script averages the atoms' charges, and gives any maximum of the density on a bond between two like atoms of a non-metal or metalloid to those atoms.", "Electrons between the atoms, as in an electride, count as an atom's unless the density has a maximum there.", "The values leave out spin–orbit coupling."], "caution": "The crystal's structure or ground state is in some doubt; see the notes after the results.", "values": {"mean_charges_e": {"As": 0.05, "Te": -0.02}, "charges_of_unlike_sites_e": {"Te1": 0.13, "Te2": -0.06, "Te3": -0.06}, "mean_basin_volumes_Å3": {"As": 22.9, "Te": 34.4}}, "structure": {"cell": {"a": 14.142, "b": 4.037, "c": 8.481, "beta": 115.83}, "sites": [["As", "4i", 0.2816, 0, 0.1531], ["Te", "2a", 0, 0, 0], ["Te", "4i", 0.2174, 0, 0.6366], ["Te", "4i", 0.5132, 0, 0.7489]], "relaxed_in": "r²SCAN+rVV10", "starting_structure": "a calculated one from the Open Quantum Materials Database"}, "ground_state": {"method": "r²SCAN+rVV10", "program": "our DFT code", "energy_above_hull_meV_per_atom": 46, "magnetic_order": "none"}, "notes_on_the_results": {"notes": ["The remaining notes are on the crystal's structure and ground state.", "The crystal's relaxation moved far from the starting structure.", "The ground state's bands, in r²SCAN+rVV10, touch or overlap only slightly, and that functional can close a real gap."]}, "run_times": {"this_property": ["Our DFT code, r²SCAN+rVV10 single point with Bader charges (7 atoms, 441 k-points): 13 s on 16 vCPUs (AMD EPYC)."]}}